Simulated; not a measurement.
{"step": "Si3H8* → SiH3SiH2SiH2* + H*", "covered_by": "Si*, 12 in the cell, or 9.6 a nm²", "face": "tetragonal WSi₂(112)", "about": "Part of a network of reactions for the thermal atomic layer deposition of WSi2 on itself. The slab was cut from the crystal at rev-vdW-DF2's lattice (a = 3.226, c = 7.858 Å), and is 8.4 Å thick, with its lowest 57% of atoms held and Si outermost. In rev-vdW-DF2 it had the lowest surface energy of 19 endings of 9 low-index faces that aren't polar, each in its smallest cell, at chemical potentials midway between those of the film's equilibria with its two neighbouring solids. In rev-vdW-DF2's tests of this slab with Cl, CO and an adatom, a finer k-mesh than the energies' moved an energy of adsorption by up to 0.005 eV (0.3%), a wider cell (where the site was the same) by 0.04 eV (2.4%), and more held layers by 0.09 eV (5.5%), where the percentages are of those energies' mean size. Its outer atoms shift off their symmetric places, in patterns that lie within 0.02 eV a cell of one another. The film is taken to be this form of the crystal, though it may grow in another, or be amorphous.", "method": "Plane-wave PAW DFT in our DFT code. rev-vdW-DF2 made the structures and vibrations, from starts that learned potentials proposed, and r²SCAN+rVV10, optB88-vdW and RPBE are single points on those structures. optB88-vdW is close kin to rev-vdW-DF2, so their agreement shows little. RPBE has no dispersion, so it binds large fragments too weakly, to the slab and to each other. A star marks what is adsorbed. Energies are electronic, with no zero-point energy unless they say so. PET-MAD ran with D3 dispersion. The slab is W24Si60, with its lowest 48 atoms held, in a cell of 1.24 nm² by 27.5 Å, with a dipole correction. Its k-mesh is 2×2 shifted for structures and 3×3 for energies, which are extrapolated from a Gaussian smearing of 0.2 eV. Each energy had a search for lower electronic states. rev-vdW-DF2's also tested for a magnet, and the other methods have spin only where it found one. In a bond or a structure the slab's atoms are marked (s) and the layer's (l), and z is from the slab's highest atom under the layer alone. Atoms count as bonded within 1.22 times the sum of their covalent radii plus 0.1 Å, and hollows of different stacking aren't told apart. Wavenumbers are with the slab held still, so by the reduced mass the stretch of a bond to one of its atoms is too low, by up to about half where that atom is much the lighter. The layer is held still too, so the stretch of a heavy atom's bond to one of its light atoms can be several times too low. The layer serves as the surface. Its atoms stay near their places in the lowest arrangement found in which all touch the slab, and none of the slab's moves by over about 1.8 Å. Each energy is taken against that layer alone. Whatever the equation names is added to the whole layer. Whether such a layer would form, or last at a process's temperature, isn't tested here. Each reactant and product is at its lowest found, in a cell of its own with the whole layer. But Si3H8* was sought by landing the free molecule, so a lower form may lie behind a barrier. A path may pass through such a form, and the values still count from the given one.", "the_layer_alone_in_rev-vdW-DF2": {"copies_by_their_bonds": {"Si to 1 Si": 4, "Si to 2 Si and 1 W": 3, "Si to 2 Si": 2, "Si to 3 Si and 1 W": 2, "Si to 1 Si and 1 W": 1}, "contacts_of_bonding_length_between_copies": {"Si–Si": 17}, "it_rebuilds_the_face": "It moves atoms of the slab by up to about 0.8 Å."}, "search": "The learned potential PET-MAD began 18 scans and 40 guesses with the bonds half made, and refined the lowest. DFT tried 3 of its lowest paths, and a lower one may exist. Moves between sites are taken to be faster than the step.", "known_errors": ["Against 15 barriers of small molecules on Ru, Rh, Ir and NiAl, derived from measurements (three are those of functionals that match molecular beams, one of them RPBE), the mean absolute error was 0.41 eV (46% of the mean size) in rev-vdW-DF2, 0.50 (55%) in r²SCAN+rVV10, 0.35 (39%) in optB88-vdW and 0.16 (18%) in RPBE. On average rev-vdW-DF2 put the 7 from the gas 0.56 eV (77%) too low, the 5 splittings on the surface 0.29 eV (31%) too low and the 3 recombinations 0.28 eV (22%) too high. In rev-vdW-DF2, 29 differences between them of over 0.2 eV (0.87 on average) were 58% off, and 86% had the right sign. So rev-vdW-DF2 missed our pass mark (0.2 eV and 25%, with differences under 50% off and 85% right in sign). RPBE met it. Trends between faces are barely tested. No measured case had a halogen, a precursor or a large ligand, or was on Mo or a silicide.", "That check is of clean faces. Among spectators only two values were checked, water's binding among O on Ru and CO's barrier to burning among O on Rh (with 0.44 of a layer, against the measured 0.5), and the mean absolute error was 0.18 eV (20% of the mean size) in rev-vdW-DF2, 0.33 (37%) in r²SCAN+rVV10, 0.18 (21%) in optB88-vdW and 0.27 (30%) in RPBE. These are too few for a pass.", "A lower arrangement may exist. A fragment that is no step's reactant has seldom had such a start.", "Of 161 random states and tops on covered faces, a search twice as long from another seed found one lower by over 0.1 eV for 29 (18%), by 1.12 eV at most, and only a higher one for 25. It found one for 1 of the 2 that had none.", "In 14 random cases with no spin in the narrower cells, VASP's r²SCAN+rVV10 gave the saddles' heights over their two ends within 0.008 eV of this program's on average (1.0% of their mean size), and 0.04 eV at worst."], "outcome": "The top is a saddle that was converged on DFT's forces, with a negative curvature along its mode. DFT relaxations from its two sides gave the structures before and after it. Those could stop at 0.05 eV/Å, so either may be a shelf and no true minimum.", "top_above_the_reactants_eV": {"covered": {"rev-vdW-DF2": 0.39, "r²SCAN+rVV10": 0.44, "optB88-vdW": 0.46, "RPBE": 0.47, "range": "0.08 eV, 18% of their mean size (0.07 eV without RPBE)"}, "clean": {"rev-vdW-DF2": 0.26, "r²SCAN+rVV10": 0.27, "optB88-vdW": 0.35, "RPBE": 0.42}}, "top_above_the_free_molecule_eV": {"covered": {"rev-vdW-DF2": -0.4, "r²SCAN+rVV10": -0.31, "optB88-vdW": -0.41, "RPBE": 0.96, "range": "1.37 eV, 263% of their mean size (0.10 eV without RPBE)", "signs": "differ, but only by RPBE's"}, "clean": {"rev-vdW-DF2": -0.28, "r²SCAN+rVV10": -0.25, "optB88-vdW": -0.28, "RPBE": 0.7}}, "top_above_the_products_eV": {"covered": {"rev-vdW-DF2": 1.26, "r²SCAN+rVV10": 1.75, "optB88-vdW": 1.2, "RPBE": 1.37, "range": "0.55 eV, 39% of their mean size (0.55 eV without RPBE)"}, "clean": {"rev-vdW-DF2": 1.52, "r²SCAN+rVV10": 1.72, "optB88-vdW": 1.59, "RPBE": 1.65}}, "reaction_energy_eV": {"covered": {"rev-vdW-DF2": -0.87, "r²SCAN+rVV10": -1.32, "optB88-vdW": -0.75, "RPBE": -0.9, "range": "0.57 eV, 59% of their mean size (0.57 eV without RPBE)", "signs": "agree"}, "clean": {"rev-vdW-DF2": -1.26, "r²SCAN+rVV10": -1.45, "optB88-vdW": -1.23, "RPBE": -1.23}}, "rise_of_the_top_from_the_clean_face_eV": {"rev-vdW-DF2": -0.12, "r²SCAN+rVV10": -0.06, "optB88-vdW": -0.13, "RPBE": 0.25, "range": "0.38 eV, 271% of their mean size (0.07 eV without RPBE)", "signs": "differ, but only by RPBE's"}, "rates": {"about": "By transition-state theory, at kT/h over the highest in free energy of the top and the two sides, with no tunnelling, diffusion or count of equivalent paths. Where two fragments meet, a constant is per site, and is to be multiplied by both coverages. The adsorbate's atoms vibrate harmonically on a rigid slab, with imaginary modes and those under 50 cm⁻¹ raised to that, which understates the entropy of what is loosely bound. They leave out the layer's own vibrations and the entropy of its arrangements.", "°C": [200, 300, 400], "forward": {"rev-vdW-DF2_zero_point_change_to_the_top_eV": -0.06, "rev-vdW-DF2_prefactor_over_the_top_at_300_°C_per_s": "6.4e+11", "log10_rate_constant_per_s": {"rev-vdW-DF2": [8.3, 8.9, 9.4], "r²SCAN+rVV10": [7.8, 8.5, 9.0], "optB88-vdW": [7.6, 8.3, 8.8], "RPBE": [7.4, 8.2, 8.7], "range": [0.9, 0.7, 0.7], "range_without_RPBE": [0.7, 0.6, 0.6]}}, "backward": {"rev-vdW-DF2_zero_point_change_to_the_top_eV": -0.05, "rev-vdW-DF2_prefactor_over_the_top_at_300_°C_per_s": "5.0e+12", "log10_rate_constant_per_s": {"rev-vdW-DF2": [-0.2, 2.1, 3.7], "r²SCAN+rVV10": [-5.4, -2.3, 0.0], "optB88-vdW": [0.4, 2.5, 4.1], "RPBE": [-1.3, 1.1, 2.9], "range": [5.8, 4.8, 4.1], "range_without_RPBE": [5.8, 4.8, 4.1]}}, "from_the_gas": {"about": "Of an ideal gas that is trapped at every collision, and then either leaves or takes this step, on 15 sites a nm².", "collisions_per_site_and_s_at_10_Pa": [8400.0, 7600.0, 7000.0], "log10_chance_per_collision": {"rev-vdW-DF2": [-0.6, -1.2, -1.7], "r²SCAN+rVV10": [-1.5, -2.0, -2.4], "optB88-vdW": [-0.5, -1.1, -1.6], "RPBE": [-15.0, -13.2, -11.8], "range": [14.5, 12.1, 10.2], "range_without_RPBE": [1.0, 0.9, 0.8]}}}, "in_rev-vdW-DF2": {"apart": {"Si3H8*": "no bond to the slab", "H*": "H to 1 Si", "SiH3SiH2SiH2*": "Si to 1 Si"}, "along_the_path": {"before": {"eV_against_the_top_on_the_structures_mesh": -0.37, "parting_Si8–H9_Å": 1.51, "bonded": "no bond to the slab"}, "top": {"eV_against_the_top_on_the_structures_mesh": 0.0, "parting_Si8–H9_Å": 1.68, "bonded": "Si to 1 Si; H to 1 Si"}, "after": {"eV_against_the_top_on_the_structures_mesh": -0.54, "parting_Si8–H9_Å": 2.54, "bonded": "Si to 1 Si; H to 1 Si"}}, "at_the_top": {"bonds_to_the_slab_Å": {"Si8–Si(l)": [2.78], "H9–Si(s)": [1.8]}, "own_bonds_Å": {"Si1–H2": 1.5, "Si1–H3": 1.5, "Si1–H4": 1.5, "Si1–Si5": 2.35, "Si5–H6": 1.51, "Si5–H7": 1.5, "Si5–Si8": 2.36, "Si8–H9": 1.68, "Si8–H10": 1.5, "Si8–H11": 1.51}, "bader_charge_e": -0.24, "bader_charges_e": {"Si1": 1.95, "Si5": 1.23, "Si8": 1.61}, "work_function_eV": {"the_layer_alone": 4.85, "with_it": 4.83}, "wavenumbers_cm-1": "176i 41 56 74 84 101 149 160 314 338 381 425 461 473 523 584 624 672 692 814 833 871 899 908 920 1182 2029 2063 2094 2110 2128 2142 2149", "structure_Å": "Si1 0.00 0.00 4.41; H2 0.10 -1.43 3.96; H3 -0.61 0.04 5.77; H4 1.38 0.58 4.47; Si5 -1.39 1.23 2.96; H6 -0.70 1.51 1.65; H7 -1.64 2.57 3.59; Si8 -3.50 0.20 2.74; H9 -3.55 -0.43 1.18; H10 -3.52 -1.17 3.37; H11 -4.36 1.04 3.65; Si(l) -5.44 1.32 1.10; Si(s) -3.08 -0.36 -0.55"}}, "notes": ["Si3H8* is taken as it lands from the gas, with no full bond from its Si to the slab. A form with one may be much lower, and may be the one in which it lands on another face.", "In RPBE the reactant lies above the free molecule at this structure, so barriers and rates from that state mean little there."], "doubts": ["Some of these results are doubtful; see the notes after them."], "notes_on_the_results": {"doubts": ["H* moves distant atoms of the slab or the layer by up to 0.43 Å, so its energy may include a change of the face itself.", "SiH3SiH2SiH2* moves an atom of the slab or the layer by 0.86 Å, so it doesn't simply lie on the face as that was cut."]}, "run_times": ["a search for a fragment's layers with the learned potential PET-MAD (113 atoms): 3,032 s on 16 vCPUs (AMD EPYC).", "anneals by molecular dynamics, and relaxations with a learned potential, and not DFT (96 atoms): 96 s on one shared H100.", "relaxations with a learned potential, and not DFT (96 atoms): 2 s on one shared H100.", "rev-vdW-DF2 relaxation of a slab in our DFT code, 5 runs (96 atoms): 94 to 189 s each on 16 vCPUs (AMD EPYC).", "rev-vdW-DF2 single point on a slab in our DFT code, with a search for lower electronic states, 4 runs (96 to 107 atoms): 27 to 336 s each on 16 vCPUs (AMD EPYC).", "a search for a fragment's poses with the learned potential PET-MAD (107 atoms): 990 s on 16 vCPUs (AMD EPYC).", "a search for a step's saddles with the learned potential PET-MAD (107 atoms): 2,279 s on 16 vCPUs (Intel Xeon).", "rev-vdW-DF2 search for a saddle and its ends in our DFT code, with the learned potential PET-MAD choosing the steps (107 atoms): 935 s on 16 vCPUs (Intel Xeon).", "r²SCAN+rVV10 single point on a slab in our DFT code, with a search for lower electronic states, 2 runs (96 to 107 atoms): 127 to 176 s each on 16 vCPUs (AMD EPYC).", "optB88-vdW single point on a slab in our DFT code, with a search for lower electronic states, 2 runs (96 to 107 atoms): 40 to 41 s each on 16 vCPUs (AMD EPYC).", "RPBE single point on a slab in our DFT code, with a search for lower electronic states, 2 runs (96 to 107 atoms): 36 to 37 s each on 16 vCPUs (AMD EPYC).", "rev-vdW-DF2 force constants of an adsorbate by finite differences in our DFT code, 2 runs (107 atoms): 570 to 642 s each on 16 vCPUs (Intel Xeon)."]}